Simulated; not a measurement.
{"formula": "AuRh5Se8", "space_group": "F-43m", "property": "magnetic ground state among collinear orders", "method": {"name": "r²SCAN", "program": "dft", "known_error": "On metals with no moment on V to Ni or in an f shell in our tests, it told rightly whether a magnet has a net moment or is an antiferromagnet in 4 of 7, gave moments to 7 of 18 that have no magnetic order, and made weak magnets' moments several times too large. Its competing phases and elements may have used any of our builds. Put on one zero, their energies agreed within 0.13 meV per atom in nine of ten, but about one magnetic run in fifty ended in another state."}, "notes": ["The moments are spins alone, and a site's is that within a sphere whose radius is about 0.4 of its atom's shortest bond.", "A label such as Rh1 counts that element's sites, in the structure's order.", "The values with spin–orbit coupling rest on a further run, with no atom moved and the spins started along c. All the others leave it out.", "The magnetic orders were compared without spin–orbit coupling, which is strong on Rh, and can change which is lowest."], "caution": "Some of these results are doubtful; see the notes after them.", "structure": {"cell": {"a": 10.432}, "sites": [["Au", "4a", 0, 0, 0], ["Rh", "4c", 0.25, 0.25, 0.25], ["Rh", "16e", 0.6253, 0.6253, 0.6253], ["Se", "16e", 0.3844, 0.3844, 0.3844], ["Se", "16e", 0.8607, 0.8607, 0.8607]], "relaxed_in": "r²SCAN", "starting_structure": "a calculated one from the Alexandria database"}, "values": {"magnetic_order": "antiferromagnetic", "kind_of_order_is_decided_in_this_method": true, "net_moment_μB_per_formula_unit": 0.0, "site_moments_μB": {"Rh1": [0.59, -0.59]}, "with_spin_orbit": {"sizes_of_spin_moments_μB": {"Rh": {"from": 0.02, "to": 0.58}}}, "without_it_on_the_same_k_points": {"sizes_of_spin_moments_μB": {"Rh": {"from": 0.02, "to": 0.59}}}, "list_of_orders": [{"order": "the ground state's order (spins opposed in 2/3 of the Rh1–Rh1 pairs at 7.37 Å)", "energy_meV_per_magnetic_atom": -7.2}, {"order": "parallel spins (0.3 μB on Rh)", "energy_meV_per_magnetic_atom": 0}, {"order": "no moments", "energy_meV_per_magnetic_atom": 2.6}, {"order": "spins opposed in half of the Rh1–Rh1 pairs at 7.37 Å (0.4 μB on Rh)", "energy_meV_per_magnetic_atom": 13.1}]}, "ground_state": {"method": "r²SCAN", "program": "dft", "energy_above_hull_meV_per_atom": 54}, "notes_on_the_results": {"notes": ["By their coarse meshes of k-points, the list's energies can be several meV off.", "In a separate calculation of its elastic constants at 0 K, a strain lowered the structure's energy, so it came out mechanically unstable. These values are for it undistorted.", "Spins are opposed in 2/3 of the Rh1–Rh1 pairs at 7.38 Å and in none at 10.43 Å. The spins form alternating (100) layers, 5.2 Å apart. DFT often gives a metal weak moments that the real one lacks, so this one's may not be real.", "This is the lowest state found from eight collinear starts. The list's distances and energies, per magnetic atom, are from rougher runs with fewer k-points, on the structure relaxed from parallel spins. With the two compared states relaxed and with the full k-points, this state lies 10.7 meV per magnetic atom below parallel spins. The atoms that count as magnetic here are 1/5 of the Rh."]}}